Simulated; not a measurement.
{"formula": "Fe2O3", "space_group": "R-3c", "property": "altermagnetism and spin splitting", "method": {"name": "r²SCAN+U (U = 2.5 eV on Fe)", "program": "dft", "known_error": "Its classing of a given order agreed with a second analysis for all 137 antiferromagnets in our tests, and r²SCAN overstated the largest splitting by 40% in the one metal that we set against photoemission (Yang et al., arXiv:2405.12575)."}, "notes": ["In the calculated order, spins are opposed in all of the Fe–Fe pairs at 2.90 Å and in none at 2.98 Å. The real crystal's pattern can be another.", "A mean splitting is over a k-mesh with points where symmetry allows no splitting, which in our tests made it typically 5% too low, and can hide most of a small one.", "The search can miss an order that alternates from cell to cell, which would be no altermagnet. In our tests on 166 altermagnets that such a search had put below all other sorts of order, a missed one cut that lead by over 25% in a quarter of them, and lay below the altermagnet in two.", "The remaining notes are on the crystal's structure and ground state.", "In our tests on oxides, the gap in r²SCAN with a U missed measured ones by 0.5 eV on average, and was about as often too wide as too narrow.", "r²SCAN+U can choose the wrong magnetic order, or give one to a crystal that really has none."], "structure": {"cell": {"a": 5.048, "c": 13.784}, "sites": [["Fe", "12c", 0, 0, 0.145], ["O", "18e", 0.3055, 0, 0.25]], "relaxed_in": "r²SCAN+U (U = 2.5 eV on Fe)", "starting_structure": "a measured one from the Crystallography Open Database"}, "values": {"is_altermagnet": true, "largest_spin_moment_within_a_sphere_μB": 3.89, "wave_type": "g", "mean_splitting_in_the_top_1_eV_of_filled_states_eV": 0.07, "mean_splitting_in_the_bottom_1_eV_of_empty_states_eV": 0.018, "largest_splitting_in_those_filled_states_eV": 0.416, "is_clearly_below_other_sorts_of_order": true, "best_other_order_less_best_altermagnet_meV_per_magnetic_atom": 70}, "measured": ["Measured: ordered moment 4.9 μB (hematite, for Fe, bulk).", "Measured: ordered moment 5 μB (α, corundum, for Fe, approximate, neutron diffraction).", "Measured: ordered moment 5 μB (α, corundum, for Fe)."], "ground_state": {"method": "r²SCAN+U", "program": "dft", "energy_above_hull_meV_per_atom": 0, "magnetic_order": "antiferromagnetic"}, "notes_on_the_results": {"notes": ["It is an altermagnet, of g-wave type. No translation or inversion takes one spin's atoms to the other's, but a twofold rotation does. So the two spins' bands are split, with a sign that changes across four surfaces through Γ. Of the orders that were searched, the best that isn't an altermagnet lies 70 meV per Fe higher. That compares the best order of each sort on the structure and k-points of the search's rougher runs, and so leaves out what each gains by relaxing.", "The splittings leave out spin–orbit coupling, and are between each band and the same band of the other spin at its k-point. The largest splitting found in the top 1 eV of the filled states is 0.42 eV, between −0.71 and −0.30 eV from the valence top, at a point near k = (0.12, 0.25, 0.62). Bands are paired in order of energy, which understates a splitting where they cross. Here k is in the reciprocal axes of the conventional cell."]}}